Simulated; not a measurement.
{"formula": "Rb2UPuSe4", "space_group": "P2/m", "property": "band gap", "method": {"name": "HSE06, without phonons or spin–orbit coupling", "program": "dft", "known_error": "We have no test on such magnets, and in our tests on four magnetic dioxides of actinides HSE06 missed the measured gap by 0.3 eV on average."}, "notes": ["HSE06 with spin–orbit coupling isn't set up here for magnets.", "Spin–orbit coupling, which is left out, splits a partly filled f shell, and may change this gap markedly.", "Coordinates of k are in the reciprocal axes of the conventional cell.", "The remaining notes are on the crystal's structure and ground state.", "A partly filled 5f shell has several states in r²SCAN, and a calculation can end in one that is up to 0.1 eV per atom above the lowest, with another gap and another ranking of the magnetic orders.", "The ground state's moments on uranium and plutonium are the spins alone, without the orbital moments that spin–orbit coupling brings. The real moments on uranium and plutonium, and their order, may be quite different, or they may vanish.", "r²SCAN puts the filled 5f levels of uranium and plutonium too high and the empty ones too low, which can close a gap, and then makes its magnetic order unreliable.", "r²SCAN+rVV10 can give a metal moments that are too large, or that the real one lacks, and can choose the wrong order."], "structure": {"cell": {"a": 7.507, "b": 4.312, "c": 8.263, "beta": 107.63}, "sites": [["Rb", "1a", 0, 0, 0], ["Rb", "1e", 0.5, 0.5, 0], ["U", "1f", 0, 0.5, 0.5], ["Pu", "1g", 0.5, 0, 0.5], ["Se", "2m", 0.2312, 0, 0.7006], ["Se", "2n", 0.2652, 0.5, 0.2993]], "relaxed_in": "r²SCAN+rVV10", "starting_structure": "a calculated one from the Alexandria database"}, "values": {"band_gap_eV": 0.83, "gap_type": "direct", "valence_top_at": "zone-boundary point k = (0.5, 0.5, −0.5)", "conduction_bottom_at": "zone-boundary point k = (0.5, 0.5, −0.5)", "least_direct_gap_eV": 0.83, "band_gap_with_spin_orbit_eV": null}, "ground_state": {"method": "r²SCAN+rVV10", "program": "dft", "energy_above_hull_meV_per_atom": 0, "band_gap_eV": 0.0, "band_gap_with_spin_orbit_eV": 0.0, "magnetic_order": "ferromagnetic"}, "notes_on_the_results": {"notes": ["Both edges belong to the majority spin.", "The conduction bands are as low at Γ, to within 0.01 eV.", "The structure was relaxed as a metal's, since r²SCAN+rVV10 leaves it no gap.", "The remaining notes are on the crystal's structure and ground state.", "Spin–orbit coupling takes the ground state's density of states at the Fermi level from 0.30 to 0.22 per eV per atom."]}, "run_times": {"this_property": ["HSE06 single point with band energies, 3 runs (8 atoms, 72 k-points, spin-polarised): from 11 min to 86 min (both of those: bands at 8 k-points) on 16 vCPUs (Intel Xeon), summing to 2.6 h.", "PBEsol+U single point, 2 runs (8 atoms, 12 k-points, spin-polarised): 6 s to 1.7 min each on 4 vCPUs (AMD EPYC).", "PBEsol+U search for the lowest filling of the orbitals (8 atoms, 12 k-points, spin-polarised, light settings): 50 s on 4 vCPUs (AMD EPYC).", "Together these used 41 vCPU-hours."]}}